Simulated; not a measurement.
{"series": "Ions by the loss of Cl from MnClₙ, in the gas", "what_changes": "the number of Cl ligands, n", "about": "These values are gathered from the members' own records, and the series may have further members that aren't given here. A pair of members is compared in the methods that have both. The methods disagree on it if two put it in opposite orders, each by more than any stated margin, and it's otherwise too close to tell if one is within that margin. Signs are counted likewise. A percentage is null where the mean size is within the margin. Agreement between methods doesn't show that they're right.", "quantities": [{"quantity": "the threshold at 0 K of dissociative attachment, with the electron on what is lost, in eV", "methods_and_checks": ["A threshold is the least energy that an electron has to bring for the parts at rest, with no barrier or resonance calculated, and a negative one means that the step gives out energy. Single points in PySCF, in a triple-zeta basis with diffuse functions (quadruple zeta for CCSD(T)), on ωB97X-D3(BJ) structures, with a shared spin–orbit shift and, unless the value is vertical, zero-point energy. A member may never have been made. Each ion has the lowest form that any start reached. Other isomers weren't searched for, and may lie lower. Thresholds of attachment aren't checked against measurements."], "members": [{"member": "e⁻ + MnCl → Mn + Cl⁻", "ωB97M-V": -0.26, "PBE0-D3(BJ)": 0.23, "r²SCAN-D4": 0.52, "B2GP-PLYP-D3(BJ)": -0.1, "CCSD(T)": -0.06}, {"member": "e⁻ + MnCl2 → MnCl + Cl⁻", "ωB97M-V": 1.02, "PBE0-D3(BJ)": 0.96, "r²SCAN-D4": 0.94, "B2GP-PLYP-D3(BJ)": 0.97, "CCSD(T)": 0.98}, {"member": "e⁻ + MnCl3 → MnCl2 + Cl⁻", "ωB97M-V": -1.98, "PBE0-D3(BJ)": -1.78, "r²SCAN-D4": -1.34, "B2GP-PLYP-D3(BJ)": -2.03, "CCSD(T)": -2.02}], "agreement": {"margin": 0.05, "all methods": {"on_each_member's_sign": {"agree": 2, "disagree": 1}, "on_each_pair's_order": {"agree": 3, "disagree": 0}}, "PBE0-D3(BJ) against ωB97M-V": {"on_each_member's_sign": {"agree": 2, "disagree": 1}, "on_each_pair's_order": {"agree": 3, "disagree": 0}, "mean_difference": 0.21, "mean_absolute_difference_as_percent_of_the_mean_size": 23.0, "mean_absolute_difference_in_changes_between_members_as_percent_of_their_mean_size": 18.3}, "r²SCAN-D4 against ωB97M-V": {"on_each_member's_sign": {"agree": 2, "disagree": 1}, "on_each_pair's_order": {"agree": 3, "disagree": 0}, "mean_difference": 0.447, "mean_absolute_difference_as_percent_of_the_mean_size": 46.0, "mean_absolute_difference_in_changes_between_members_as_percent_of_their_mean_size": 28.7}, "B2GP-PLYP-D3(BJ) against ωB97M-V": {"on_each_member's_sign": {"agree": 3, "disagree": 0}, "on_each_pair's_order": {"agree": 3, "disagree": 0}, "mean_difference": 0.02, "mean_absolute_difference_as_percent_of_the_mean_size": 8.0, "mean_absolute_difference_in_changes_between_members_as_percent_of_their_mean_size": 7.0}, "CCSD(T) against ωB97M-V": {"on_each_member's_sign": {"agree": 3, "disagree": 0}, "on_each_pair's_order": {"agree": 3, "disagree": 0}, "mean_difference": 0.04, "mean_absolute_difference_as_percent_of_the_mean_size": 8.6, "mean_absolute_difference_in_changes_between_members_as_percent_of_their_mean_size": 8.0}}}, {"quantity": "the threshold at 0 K of dissociative ionisation, in eV", "methods_and_checks": ["A threshold is the least energy that an electron has to bring for the parts at rest, with no barrier or resonance calculated, and a negative one means that the step gives out energy. Single points in PySCF, in a triple-zeta basis with diffuse functions (quadruple zeta for CCSD(T)), on ωB97X-D3(BJ) structures, with a shared spin–orbit shift and, unless the value is vertical, zero-point energy. A member may never have been made. Each ion has the lowest form that any start reached. Other isomers weren't searched for, and may lie lower. The check that follows covers only the members that are marked as within it. On 16 measured thresholds of dissociative ionisation (of halomethanes, three hydrides and three carbonyls), ωB97M-V is off by a mean of 0.25 eV (2.1%), which passes the limit of 3% that was set beforehand, as do its trends."], "members": [{"member": "e⁻ + MnCl → Mn⁺ + Cl + 2 e⁻", "ωB97M-V": 10.89, "PBE0-D3(BJ)": 10.87, "r²SCAN-D4": 11.05, "B2GP-PLYP-D3(BJ)": 10.77, "CCSD(T)": 10.87}, {"member": "e⁻ + MnCl2 → MnCl⁺ + Cl + 2 e⁻", "ωB97M-V": 12.36, "PBE0-D3(BJ)": 12.34, "r²SCAN-D4": 12.44, "B2GP-PLYP-D3(BJ)": 12.32, "CCSD(T)": 12.39}, {"member": "e⁻ + MnCl3 → MnCl2⁺ + Cl + 2 e⁻", "note": "In the reference determinant of CCSD(T), MnCl2⁺ is a mixture of spins (⟨S²⟩ is 6.48, against 6.00 for a pure quintet), which makes CCSD(T) and B2GP-PLYP-D3(BJ) less sure.", "ωB97M-V": 12.36, "PBE0-D3(BJ)": 12.33, "r²SCAN-D4": 12.46, "B2GP-PLYP-D3(BJ)": 12.45, "CCSD(T)": 12.37}], "agreement": {"margin": 0.05, "all methods": {"on_each_member's_sign": {"agree": 3, "disagree": 0}, "on_each_pair's_order": {"agree": 2, "disagree": 0, "too_close_to_tell": 1}}, "PBE0-D3(BJ) against ωB97M-V": {"on_each_member's_sign": {"agree": 3, "disagree": 0}, "on_each_pair's_order": {"agree": 2, "disagree": 0, "too_close_to_tell": 1}, "mean_difference": -0.0233, "mean_absolute_difference_as_percent_of_the_mean_size": 0.2, "mean_absolute_difference_in_changes_between_members_as_percent_of_their_mean_size": 0.7}, "r²SCAN-D4 against ωB97M-V": {"on_each_member's_sign": {"agree": 3, "disagree": 0}, "on_each_pair's_order": {"agree": 2, "disagree": 0, "too_close_to_tell": 1}, "mean_difference": 0.113, "mean_absolute_difference_as_percent_of_the_mean_size": 1.0, "mean_absolute_difference_in_changes_between_members_as_percent_of_their_mean_size": 5.4}, "B2GP-PLYP-D3(BJ) against ωB97M-V": {"on_each_member's_sign": {"agree": 3, "disagree": 0}, "on_each_pair's_order": {"agree": 2, "disagree": 0, "too_close_to_tell": 1}, "mean_difference": -0.0233, "mean_absolute_difference_as_percent_of_the_mean_size": 0.7, "mean_absolute_difference_in_changes_between_members_as_percent_of_their_mean_size": 14.3}, "CCSD(T) against ωB97M-V": {"on_each_member's_sign": {"agree": 3, "disagree": 0}, "on_each_pair's_order": {"agree": 2, "disagree": 0, "too_close_to_tell": 1}, "mean_difference": 0.00667, "mean_absolute_difference_as_percent_of_the_mean_size": 0.2, "mean_absolute_difference_in_changes_between_members_as_percent_of_their_mean_size": 3.4}}}, {"quantity": "the threshold at 0 K of dissociative attachment, with the electron on what remains, in eV", "methods_and_checks": ["A threshold is the least energy that an electron has to bring for the parts at rest, with no barrier or resonance calculated, and a negative one means that the step gives out energy. Single points in PySCF, in a triple-zeta basis with diffuse functions (quadruple zeta for CCSD(T)), on ωB97X-D3(BJ) structures, with a shared spin–orbit shift and, unless the value is vertical, zero-point energy. A member may never have been made. Each ion has the lowest form that any start reached. Other isomers weren't searched for, and may lie lower. Thresholds of attachment aren't checked against measurements."], "members": [{"member": "e⁻ + MnCl2 → MnCl⁻ + Cl", "ωB97M-V": 3.06, "PBE0-D3(BJ)": 3.27, "r²SCAN-D4": 3.4, "B2GP-PLYP-D3(BJ)": 3.11, "CCSD(T)": 3.09}, {"member": "e⁻ + MnCl3 → MnCl2⁻ + Cl", "note": "In the reference determinant of B2GP-PLYP-D3(BJ), MnCl2⁻ is a mixture of spins (⟨S²⟩ is 6.61, against 6.00 for a pure quintet), which makes B2GP-PLYP-D3(BJ) less sure.", "ωB97M-V": -0.02, "PBE0-D3(BJ)": 0.41, "r²SCAN-D4": 0.9, "B2GP-PLYP-D3(BJ)": 0.2, "CCSD(T)": 0.15}], "agreement": {"margin": 0.05, "all methods": {"on_each_member's_sign": {"agree": 1, "disagree": 0, "too_close_to_tell": 1}, "on_each_pair's_order": {"agree": 1, "disagree": 0}}, "PBE0-D3(BJ) against ωB97M-V": {"on_each_member's_sign": {"agree": 1, "disagree": 0, "too_close_to_tell": 1}, "on_each_pair's_order": {"agree": 1, "disagree": 0}, "mean_difference": 0.32, "mean_absolute_difference_as_percent_of_the_mean_size": 20.8, "mean_absolute_difference_in_changes_between_members_as_percent_of_their_mean_size": 7.1}, "r²SCAN-D4 against ωB97M-V": {"on_each_member's_sign": {"agree": 1, "disagree": 0, "too_close_to_tell": 1}, "on_each_pair's_order": {"agree": 1, "disagree": 0}, "mean_difference": 0.63, "mean_absolute_difference_as_percent_of_the_mean_size": 40.9, "mean_absolute_difference_in_changes_between_members_as_percent_of_their_mean_size": 18.8}, "B2GP-PLYP-D3(BJ) against ωB97M-V": {"on_each_member's_sign": {"agree": 1, "disagree": 0, "too_close_to_tell": 1}, "on_each_pair's_order": {"agree": 1, "disagree": 0}, "mean_difference": 0.135, "mean_absolute_difference_as_percent_of_the_mean_size": 8.8, "mean_absolute_difference_in_changes_between_members_as_percent_of_their_mean_size": 5.5}, "CCSD(T) against ωB97M-V": {"on_each_member's_sign": {"agree": 1, "disagree": 0, "too_close_to_tell": 1}, "on_each_pair's_order": {"agree": 1, "disagree": 0}, "mean_difference": 0.1, "mean_absolute_difference_as_percent_of_the_mean_size": 6.5, "mean_absolute_difference_in_changes_between_members_as_percent_of_their_mean_size": 4.5}}}]}